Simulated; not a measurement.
{"series": "on several surfaces: first SiH₂Cl₂ binds at X–H and loses Cl as HCl; and in this step the grafted group loses Cl as HCl to another X–H", "what_changes": "the surface", "about": "These values are gathered from the members' own records, and the series may have further members that aren't given here. A pair of members is compared in the methods that have both. The methods disagree on it if two put it in opposite orders, each by more than any stated margin, and it's otherwise too close to tell if one is within that margin. Signs are counted likewise. A percentage is null where the mean size is within the margin. Agreement between methods doesn't show that they're right.", "quantities": [{"quantity": "the barrier from the lowest earlier minimum on the surface to the saddle, in eV", "methods_and_checks": [{"for": ["Si(100)-(2×1), with one OH and one H on each dimer, and every OH on the same side of the row", "β-Si₃N₄(0001) with 6.0 NH₂ and 6.0 NH per nm²"], "about": "Plane-wave PAW DFT on slabs in the DFT code, with no zero-point terms. A learned potential proposed the structures, r²SCAN+rVV10 converged them, and any other method is a single point on those. This sort of step missed our check against measurements. Against 4 measured apparent activation energies, of silanes with silica's OH and of water with Al–CH₃, with zero-point terms added, r²SCAN+rVV10 was off by 0.27 eV on average (31% of their mean size), and too low in 2. On the same structures the error was 0.26 eV (30%) in HSE06-D3(BJ), 0.28 eV (33%) in rev-vdW-DF2, 0.48 eV (56%) in RPBE. Of 5 differences over 0.3 eV between those cases, r²SCAN+rVV10 had the right sign in 3, and was off by 0.45 eV (55%) on average. One reference was measured in supercritical CO₂, and one is our slope through two measured rates. No barrier of a metal precursor, or on a nitride, was checked. As a rough test of energies, one molecule's ligand exchanges in r²SCAN+rVV10 released this share of a whole cycle's measured heat, which includes the film's condensation: 72% for Al₂O₃. RPBE has no dispersion term, so can put a state that dispersion binds, as it does a large adsorbed molecule, far too high. The methods' agreement is therefore also counted without it. A value “on a cluster” is a hybrid's on the slab, corrected to the named method on a cluster that is cut from it, and so isn't independent of that hybrid's."}, {"for": ["amorphous InGaZnO₄ with 6.9 OH per nm²", "hydroxylated α-Al₂O₃(0001), with 15.3 bridging OH per nm²"], "about": "Plane-wave PAW DFT on slabs in the DFT code, with no zero-point terms. A learned potential proposed the structures, r²SCAN+rVV10 converged them, and any other method is a single point on those. This sort of step missed our check against measurements. Against 4 measured apparent activation energies, of silanes with silica's OH and of water with Al–CH₃, with zero-point terms added, r²SCAN+rVV10 was off by 0.27 eV on average (31% of their mean size), and too low in 2. On the same structures the error was 0.26 eV (30%) in HSE06-D3(BJ), 0.28 eV (33%) in rev-vdW-DF2, 0.48 eV (56%) in RPBE. Of 5 differences over 0.3 eV between those cases, r²SCAN+rVV10 had the right sign in 3, and was off by 0.45 eV (55%) on average. One reference was measured in supercritical CO₂, and one is our slope through two measured rates. No barrier of a metal precursor, or on a nitride, was checked. As a rough test of energies, one molecule's ligand exchanges in r²SCAN+rVV10 released this share of a whole cycle's measured heat, which includes the film's condensation: 72% for Al₂O₃. RPBE has no dispersion term, so can put a state that dispersion binds, as it does a large adsorbed molecule, far too high. The methods' agreement is therefore also counted without it."}], "members": [{"member": "Si(100)-(2×1), with one OH and one H on each dimer, and every OH on the same side of the row", "r²SCAN+rVV10": 1.09, "CCSD(T) on a cluster": 1.16, "HSE06-D3(BJ)": 1.13, "rev-vdW-DF2": 1.06, "RPBE": 1.33, "ωB97M-V": 1.1}, {"member": "amorphous InGaZnO₄ with 6.9 OH per nm²", "note": "Its own record lists a doubt. Its step draws two distant sites together, and its energies may be far lower at a closer pair. It lies at whichever site of one amorphous patch its own search chose, so a difference from another member can be that of their sites.", "r²SCAN+rVV10": 0.63, "HSE06-D3(BJ)": 0.64, "rev-vdW-DF2": 0.69, "RPBE": 0.92, "ωB97M-V": 0.68}, {"member": "hydroxylated α-Al₂O₃(0001), with 15.3 bridging OH per nm²", "r²SCAN+rVV10": 0.52, "HSE06-D3(BJ)": 0.47, "rev-vdW-DF2": 0.5, "RPBE": 0.62, "ωB97M-V": 0.57}, {"member": "β-Si₃N₄(0001) with 6.0 NH₂ and 6.0 NH per nm²", "note": "Its own record lists a doubt. Its step draws two distant sites together, and its energies may be far lower at a closer pair. Its largest rise ends at a product far above its lowest.", "r²SCAN+rVV10": 1.74, "CCSD(T) on a cluster": 1.82, "HSE06-D3(BJ)": 1.76, "rev-vdW-DF2": 1.66, "RPBE": 1.59, "ωB97M-V": 1.76}], "agreement": {"margin": 0.03, "all methods but CCSD(T) on a cluster and RPBE": {"on_each_member's_sign": {"agree": 4, "disagree": 0}, "on_each_pair's_order": {"agree": 6, "disagree": 0}}, "all methods": {"on_each_member's_sign": {"agree": 4, "disagree": 0}, "on_each_pair's_order": {"agree": 6, "disagree": 0}}, "HSE06-D3(BJ) against r²SCAN+rVV10": {"on_each_member's_sign": {"agree": 4, "disagree": 0}, "on_each_pair's_order": {"agree": 6, "disagree": 0}, "mean_difference": 0.005, "mean_absolute_difference_as_percent_of_the_mean_size": 3.0, "mean_absolute_difference_in_changes_between_members_as_percent_of_their_mean_size": 6.8}, "rev-vdW-DF2 against r²SCAN+rVV10": {"on_each_member's_sign": {"agree": 4, "disagree": 0}, "on_each_pair's_order": {"agree": 6, "disagree": 0}, "mean_difference": -0.0175, "mean_absolute_difference_as_percent_of_the_mean_size": 4.8, "mean_absolute_difference_in_changes_between_members_as_percent_of_their_mean_size": 10.4}, "ωB97M-V against r²SCAN+rVV10": {"on_each_member's_sign": {"agree": 4, "disagree": 0}, "on_each_pair's_order": {"agree": 6, "disagree": 0}, "mean_difference": 0.0325, "mean_absolute_difference_as_percent_of_the_mean_size": 3.3, "mean_absolute_difference_in_changes_between_members_as_percent_of_their_mean_size": 3.6}, "RPBE against r²SCAN+rVV10": {"on_each_member's_sign": {"agree": 4, "disagree": 0}, "on_each_pair's_order": {"agree": 6, "disagree": 0}, "mean_difference": 0.12, "mean_absolute_difference_as_percent_of_the_mean_size": 19.6, "mean_absolute_difference_in_changes_between_members_as_percent_of_their_mean_size": 35.4}, "CCSD(T) on a cluster against r²SCAN+rVV10": {"on_each_member's_sign": {"agree": 2, "disagree": 0}, "on_each_pair's_order": {"agree": 1, "disagree": 0}, "mean_difference": 0.075, "mean_absolute_difference_as_percent_of_the_mean_size": 5.3, "mean_absolute_difference_in_changes_between_members_as_percent_of_their_mean_size": 1.5}}}, {"quantity": "the largest rise on the whole way from the reactants to the products, any desorption included, in eV", "methods_and_checks": [{"for": ["Si(100)-(2×1), with one OH and one H on each dimer, and every OH on the same side of the row", "β-Si₃N₄(0001) with 6.0 NH₂ and 6.0 NH per nm²"], "about": "Plane-wave PAW DFT on slabs in the DFT code, with no zero-point terms. A learned potential proposed the structures, r²SCAN+rVV10 converged them, and any other method is a single point on those. This sort of step missed our check against measurements. Against 4 measured apparent activation energies, of silanes with silica's OH and of water with Al–CH₃, with zero-point terms added, r²SCAN+rVV10 was off by 0.27 eV on average (31% of their mean size), and too low in 2. On the same structures the error was 0.26 eV (30%) in HSE06-D3(BJ), 0.28 eV (33%) in rev-vdW-DF2, 0.48 eV (56%) in RPBE. Of 5 differences over 0.3 eV between those cases, r²SCAN+rVV10 had the right sign in 3, and was off by 0.45 eV (55%) on average. One reference was measured in supercritical CO₂, and one is our slope through two measured rates. No barrier of a metal precursor, or on a nitride, was checked. As a rough test of energies, one molecule's ligand exchanges in r²SCAN+rVV10 released this share of a whole cycle's measured heat, which includes the film's condensation: 72% for Al₂O₃. RPBE has no dispersion term, so can put a state that dispersion binds, as it does a large adsorbed molecule, far too high. The methods' agreement is therefore also counted without it. A value “on a cluster” is a hybrid's on the slab, corrected to the named method on a cluster that is cut from it, and so isn't independent of that hybrid's."}, {"for": ["amorphous InGaZnO₄ with 6.9 OH per nm²", "hydroxylated α-Al₂O₃(0001), with 15.3 bridging OH per nm²"], "about": "Plane-wave PAW DFT on slabs in the DFT code, with no zero-point terms. A learned potential proposed the structures, r²SCAN+rVV10 converged them, and any other method is a single point on those. This sort of step missed our check against measurements. Against 4 measured apparent activation energies, of silanes with silica's OH and of water with Al–CH₃, with zero-point terms added, r²SCAN+rVV10 was off by 0.27 eV on average (31% of their mean size), and too low in 2. On the same structures the error was 0.26 eV (30%) in HSE06-D3(BJ), 0.28 eV (33%) in rev-vdW-DF2, 0.48 eV (56%) in RPBE. Of 5 differences over 0.3 eV between those cases, r²SCAN+rVV10 had the right sign in 3, and was off by 0.45 eV (55%) on average. One reference was measured in supercritical CO₂, and one is our slope through two measured rates. No barrier of a metal precursor, or on a nitride, was checked. As a rough test of energies, one molecule's ligand exchanges in r²SCAN+rVV10 released this share of a whole cycle's measured heat, which includes the film's condensation: 72% for Al₂O₃. RPBE has no dispersion term, so can put a state that dispersion binds, as it does a large adsorbed molecule, far too high. The methods' agreement is therefore also counted without it."}], "members": [{"member": "Si(100)-(2×1), with one OH and one H on each dimer, and every OH on the same side of the row", "r²SCAN+rVV10": 1.09, "CCSD(T) on a cluster": 1.16, "HSE06-D3(BJ)": 1.13, "rev-vdW-DF2": 1.06, "RPBE": 1.33, "ωB97M-V": 1.1}, {"member": "amorphous InGaZnO₄ with 6.9 OH per nm²", "note": "Its own record lists a doubt. Its step draws two distant sites together, and its energies may be far lower at a closer pair. It lies at whichever site of one amorphous patch its own search chose, so a difference from another member can be that of their sites.", "r²SCAN+rVV10": 0.67, "HSE06-D3(BJ)": 0.65, "rev-vdW-DF2": 0.69, "RPBE": 0.92, "ωB97M-V": 0.68}, {"member": "hydroxylated α-Al₂O₃(0001), with 15.3 bridging OH per nm²", "r²SCAN+rVV10": 0.82, "HSE06-D3(BJ)": 0.8, "rev-vdW-DF2": 0.73, "RPBE": 0.62, "ωB97M-V": 0.77}, {"member": "β-Si₃N₄(0001) with 6.0 NH₂ and 6.0 NH per nm²", "note": "Its own record lists a doubt. Its step draws two distant sites together, and its energies may be far lower at a closer pair. Its largest rise ends at a product far above its lowest.", "r²SCAN+rVV10": 1.93, "CCSD(T) on a cluster": 1.85, "HSE06-D3(BJ)": 1.93, "rev-vdW-DF2": 1.82, "RPBE": 1.6, "ωB97M-V": 1.86}], "agreement": {"margin": 0.03, "all methods but CCSD(T) on a cluster and RPBE": {"on_each_member's_sign": {"agree": 4, "disagree": 0}, "on_each_pair's_order": {"agree": 6, "disagree": 0}}, "all methods": {"on_each_member's_sign": {"agree": 4, "disagree": 0}, "on_each_pair's_order": {"agree": 5, "disagree": 1}}, "HSE06-D3(BJ) against r²SCAN+rVV10": {"on_each_member's_sign": {"agree": 4, "disagree": 0}, "on_each_pair's_order": {"agree": 6, "disagree": 0}, "mean_difference": 0.0, "mean_absolute_difference_as_percent_of_the_mean_size": 1.8, "mean_absolute_difference_in_changes_between_members_as_percent_of_their_mean_size": 4.9}, "rev-vdW-DF2 against r²SCAN+rVV10": {"on_each_member's_sign": {"agree": 4, "disagree": 0}, "on_each_pair's_order": {"agree": 6, "disagree": 0}, "mean_difference": -0.0525, "mean_absolute_difference_as_percent_of_the_mean_size": 5.5, "mean_absolute_difference_in_changes_between_members_as_percent_of_their_mean_size": 11.1}, "ωB97M-V against r²SCAN+rVV10": {"on_each_member's_sign": {"agree": 4, "disagree": 0}, "on_each_pair's_order": {"agree": 6, "disagree": 0}, "mean_difference": -0.025, "mean_absolute_difference_as_percent_of_the_mean_size": 3.1, "mean_absolute_difference_in_changes_between_members_as_percent_of_their_mean_size": 7.4}, "RPBE against r²SCAN+rVV10": {"on_each_member's_sign": {"agree": 4, "disagree": 0}, "on_each_pair's_order": {"agree": 5, "disagree": 1}, "mean_difference": -0.01, "mean_absolute_difference_as_percent_of_the_mean_size": 22.6, "mean_absolute_difference_in_changes_between_members_as_percent_of_their_mean_size": 53.8}, "CCSD(T) on a cluster against r²SCAN+rVV10": {"on_each_member's_sign": {"agree": 2, "disagree": 0}, "on_each_pair's_order": {"agree": 1, "disagree": 0}, "mean_difference": -0.005, "mean_absolute_difference_as_percent_of_the_mean_size": 5.0, "mean_absolute_difference_in_changes_between_members_as_percent_of_their_mean_size": 17.9}}}, {"quantity": "the reaction energy, in eV", "methods_and_checks": [{"for": ["Si(100)-(2×1), with one OH and one H on each dimer, and every OH on the same side of the row", "β-Si₃N₄(0001) with 6.0 NH₂ and 6.0 NH per nm²"], "about": "Plane-wave PAW DFT on slabs in the DFT code, with no zero-point terms. A learned potential proposed the structures, r²SCAN+rVV10 converged them, and any other method is a single point on those. This sort of step missed our check against measurements. Against 4 measured apparent activation energies, of silanes with silica's OH and of water with Al–CH₃, with zero-point terms added, r²SCAN+rVV10 was off by 0.27 eV on average (31% of their mean size), and too low in 2. On the same structures the error was 0.26 eV (30%) in HSE06-D3(BJ), 0.28 eV (33%) in rev-vdW-DF2, 0.48 eV (56%) in RPBE. Of 5 differences over 0.3 eV between those cases, r²SCAN+rVV10 had the right sign in 3, and was off by 0.45 eV (55%) on average. One reference was measured in supercritical CO₂, and one is our slope through two measured rates. No barrier of a metal precursor, or on a nitride, was checked. As a rough test of energies, one molecule's ligand exchanges in r²SCAN+rVV10 released this share of a whole cycle's measured heat, which includes the film's condensation: 72% for Al₂O₃. RPBE has no dispersion term, so can put a state that dispersion binds, as it does a large adsorbed molecule, far too high. The methods' agreement is therefore also counted without it. A value “on a cluster” is a hybrid's on the slab, corrected to the named method on a cluster that is cut from it, and so isn't independent of that hybrid's."}, {"for": ["amorphous InGaZnO₄ with 6.9 OH per nm²", "hydroxylated α-Al₂O₃(0001), with 15.3 bridging OH per nm²"], "about": "Plane-wave PAW DFT on slabs in the DFT code, with no zero-point terms. A learned potential proposed the structures, r²SCAN+rVV10 converged them, and any other method is a single point on those. This sort of step missed our check against measurements. Against 4 measured apparent activation energies, of silanes with silica's OH and of water with Al–CH₃, with zero-point terms added, r²SCAN+rVV10 was off by 0.27 eV on average (31% of their mean size), and too low in 2. On the same structures the error was 0.26 eV (30%) in HSE06-D3(BJ), 0.28 eV (33%) in rev-vdW-DF2, 0.48 eV (56%) in RPBE. Of 5 differences over 0.3 eV between those cases, r²SCAN+rVV10 had the right sign in 3, and was off by 0.45 eV (55%) on average. One reference was measured in supercritical CO₂, and one is our slope through two measured rates. No barrier of a metal precursor, or on a nitride, was checked. As a rough test of energies, one molecule's ligand exchanges in r²SCAN+rVV10 released this share of a whole cycle's measured heat, which includes the film's condensation: 72% for Al₂O₃. RPBE has no dispersion term, so can put a state that dispersion binds, as it does a large adsorbed molecule, far too high. The methods' agreement is therefore also counted without it."}], "members": [{"member": "Si(100)-(2×1), with one OH and one H on each dimer, and every OH on the same side of the row", "r²SCAN+rVV10": 0.54, "CCSD(T) on a cluster": 0.5, "HSE06-D3(BJ)": 0.62, "rev-vdW-DF2": 0.51, "RPBE": 0.23, "ωB97M-V": 0.55}, {"member": "amorphous InGaZnO₄ with 6.9 OH per nm²", "note": "Its own record lists a doubt. Its step draws two distant sites together, and its energies may be far lower at a closer pair. It lies at whichever site of one amorphous patch its own search chose, so a difference from another member can be that of their sites.", "r²SCAN+rVV10": 0.5, "HSE06-D3(BJ)": 0.55, "rev-vdW-DF2": 0.52, "RPBE": 0.27, "ωB97M-V": 0.51}, {"member": "hydroxylated α-Al₂O₃(0001), with 15.3 bridging OH per nm²", "r²SCAN+rVV10": 0.76, "HSE06-D3(BJ)": 0.76, "rev-vdW-DF2": 0.69, "RPBE": 0.41, "ωB97M-V": 0.71}, {"member": "β-Si₃N₄(0001) with 6.0 NH₂ and 6.0 NH per nm²", "note": "Its own record lists a doubt. Its step draws two distant sites together, and its energies may be far lower at a closer pair. Its largest rise ends at a product far above its lowest.", "r²SCAN+rVV10": 1.18, "HSE06-D3(BJ)": 1.14, "rev-vdW-DF2": 1.15, "RPBE": 1.13, "ωB97M-V": 1.08}], "agreement": {"margin": 0.03, "all methods but CCSD(T) on a cluster and RPBE": {"on_each_member's_sign": {"agree": 4, "disagree": 0}, "on_each_pair's_order": {"agree": 5, "disagree": 0, "too_close_to_tell": 1}}, "all methods": {"on_each_member's_sign": {"agree": 4, "disagree": 0}, "on_each_pair's_order": {"agree": 5, "disagree": 1}}, "HSE06-D3(BJ) against r²SCAN+rVV10": {"on_each_member's_sign": {"agree": 4, "disagree": 0}, "on_each_pair's_order": {"agree": 6, "disagree": 0}, "mean_difference": 0.0225, "mean_absolute_difference_as_percent_of_the_mean_size": 5.7, "mean_absolute_difference_in_changes_between_members_as_percent_of_their_mean_size": 18.1}, "rev-vdW-DF2 against r²SCAN+rVV10": {"on_each_member's_sign": {"agree": 4, "disagree": 0}, "on_each_pair's_order": {"agree": 5, "disagree": 0, "too_close_to_tell": 1}, "mean_difference": -0.0275, "mean_absolute_difference_as_percent_of_the_mean_size": 5.0, "mean_absolute_difference_in_changes_between_members_as_percent_of_their_mean_size": 11.9}, "ωB97M-V against r²SCAN+rVV10": {"on_each_member's_sign": {"agree": 4, "disagree": 0}, "on_each_pair's_order": {"agree": 6, "disagree": 0}, "mean_difference": -0.0325, "mean_absolute_difference_as_percent_of_the_mean_size": 5.7, "mean_absolute_difference_in_changes_between_members_as_percent_of_their_mean_size": 17.3}, "RPBE against r²SCAN+rVV10": {"on_each_member's_sign": {"agree": 4, "disagree": 0}, "on_each_pair's_order": {"agree": 5, "disagree": 1}, "mean_difference": -0.235, "mean_absolute_difference_as_percent_of_the_mean_size": 31.5, "mean_absolute_difference_in_changes_between_members_as_percent_of_their_mean_size": 43.4}}}]}